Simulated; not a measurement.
{"series": "Ions by the loss of acac from Ir(acac)L (L neutral), in the gas", "what_changes": "the ligand L", "about": "These values are gathered from the members' own records, and the series may have further members that aren't given here. A pair of members is compared in the methods that have both. The methods disagree on it if two put it in opposite orders, each by more than any stated margin, and it's otherwise too close to tell if one is within that margin. Signs are counted likewise. A percentage is null where the mean size is within the margin. Agreement between methods doesn't show that they're right.", "quantities": [{"quantity": "the threshold at 0 K of dissociative attachment, with the electron on what is lost, in eV", "methods_and_checks": ["A threshold is the least energy that an electron has to bring for the parts at rest, with no barrier or resonance calculated, and a negative one means that the step gives out energy. Single points in PySCF, in a triple-zeta basis with diffuse functions (quadruple zeta for CCSD(T)), on ωB97X-D3(BJ) structures, with a shared spin–orbit shift and, unless the value is vertical, zero-point energy. A member may never have been made. Each ion has the lowest form that any start reached. Other isomers weren't searched for, and may lie lower. Thresholds of attachment aren't checked against measurements."], "members": [{"member": "e⁻ + Ir(acac)(cod) → Ir(cod) + acac⁻ (L = cod, 1,5-cyclooctadiene)", "ωB97M-V": 2.43, "PBE0-D3(BJ)": 2.36, "r²SCAN-D4": 2.44, "B2GP-PLYP-D3(BJ)": 2.52}, {"member": "e⁻ + Ir(acac)(chd) → Ir(chd) + acac⁻ (L = chd, 1,3-cyclohexadiene)", "ωB97M-V": 2.52, "PBE0-D3(BJ)": 2.46, "r²SCAN-D4": 2.45, "B2GP-PLYP-D3(BJ)": 2.59}, {"member": "e⁻ + Ir(acac)(C4H6) → Ir(C4H6) + acac⁻ (L = C4H6, butadiene)", "ωB97M-V": 2.48, "PBE0-D3(BJ)": 2.44, "r²SCAN-D4": 2.45, "B2GP-PLYP-D3(BJ)": 2.61}, {"member": "e⁻ + Ir(acac)(C2H4) → Ir(C2H4) + acac⁻ (L = C2H4, ethylene)", "ωB97M-V": 0.95, "PBE0-D3(BJ)": 1.0, "r²SCAN-D4": 1.12, "B2GP-PLYP-D3(BJ)": 0.98}, {"member": "e⁻ + Ir(acac)(CO) → Ir(CO) + acac⁻ (L = CO, carbonyl)", "ωB97M-V": 0.8, "PBE0-D3(BJ)": 0.89, "r²SCAN-D4": 1.02, "B2GP-PLYP-D3(BJ)": 0.89}], "agreement": {"margin": 0.05, "all methods": {"on_each_member's_sign": {"agree": 5, "disagree": 0}, "on_each_pair's_order": {"agree": 7, "disagree": 0, "too_close_to_tell": 3}}, "PBE0-D3(BJ) against ωB97M-V": {"on_each_member's_sign": {"agree": 5, "disagree": 0}, "on_each_pair's_order": {"agree": 8, "disagree": 0, "too_close_to_tell": 2}, "mean_difference": -0.006, "mean_absolute_difference_as_percent_of_the_mean_size": 3.4, "mean_absolute_difference_in_changes_between_members_as_percent_of_their_mean_size": 8.7}, "r²SCAN-D4 against ωB97M-V": {"on_each_member's_sign": {"agree": 5, "disagree": 0}, "on_each_pair's_order": {"agree": 7, "disagree": 0, "too_close_to_tell": 3}, "mean_difference": 0.06, "mean_absolute_difference_as_percent_of_the_mean_size": 5.4, "mean_absolute_difference_in_changes_between_members_as_percent_of_their_mean_size": 15.7}, "B2GP-PLYP-D3(BJ) against ωB97M-V": {"on_each_member's_sign": {"agree": 5, "disagree": 0}, "on_each_pair's_order": {"agree": 8, "disagree": 0, "too_close_to_tell": 2}, "mean_difference": 0.082, "mean_absolute_difference_as_percent_of_the_mean_size": 4.5, "mean_absolute_difference_in_changes_between_members_as_percent_of_their_mean_size": 4.4}}}, {"quantity": "the threshold at 0 K of dissociative ionisation, in eV", "methods_and_checks": ["A threshold is the least energy that an electron has to bring for the parts at rest, with no barrier or resonance calculated, and a negative one means that the step gives out energy. Single points in PySCF, in a triple-zeta basis with diffuse functions (quadruple zeta for CCSD(T)), on ωB97X-D3(BJ) structures, with a shared spin–orbit shift and, unless the value is vertical, zero-point energy. A member may never have been made. Each ion has the lowest form that any start reached. Other isomers weren't searched for, and may lie lower. The check that follows covers only the members that are marked as within it. On 16 measured thresholds of dissociative ionisation (of halomethanes, three hydrides and three carbonyls), ωB97M-V is off by a mean of 0.25 eV (2.1%), which passes the limit of 3% that was set beforehand, as do its trends."], "members": [{"member": "e⁻ + Ir(acac)(cod) → Ir(cod)⁺ + acac + 2 e⁻ (L = cod, 1,5-cyclooctadiene)", "ωB97M-V": 10.99, "PBE0-D3(BJ)": 10.84, "r²SCAN-D4": 10.96, "B2GP-PLYP-D3(BJ)": 11.12}, {"member": "e⁻ + Ir(acac)(chd) → Ir(chd)⁺ + acac + 2 e⁻ (L = chd, 1,3-cyclohexadiene)", "ωB97M-V": 11.2, "PBE0-D3(BJ)": 11.16, "r²SCAN-D4": 11.32, "B2GP-PLYP-D3(BJ)": 11.38}, {"member": "e⁻ + Ir(acac)(C4H6) → Ir(C4H6)⁺ + acac + 2 e⁻ (L = C4H6, butadiene)", "ωB97M-V": 11.38, "PBE0-D3(BJ)": 11.39, "r²SCAN-D4": 11.57, "B2GP-PLYP-D3(BJ)": 11.59}, {"member": "e⁻ + Ir(acac)(C2H4) → Ir(C2H4)⁺ + acac + 2 e⁻ (L = C2H4, ethylene)", "ωB97M-V": 11.11, "PBE0-D3(BJ)": 11.17, "r²SCAN-D4": 11.38, "B2GP-PLYP-D3(BJ)": 11.44}, {"member": "e⁻ + Ir(acac)(CO) → Ir(CO)⁺ + acac + 2 e⁻ (L = CO, carbonyl)", "ωB97M-V": 11.92, "PBE0-D3(BJ)": 12.15, "r²SCAN-D4": 12.46, "B2GP-PLYP-D3(BJ)": 12.46}], "agreement": {"margin": 0.05, "all methods": {"on_each_member's_sign": {"agree": 5, "disagree": 0}, "on_each_pair's_order": {"agree": 9, "disagree": 1}}, "PBE0-D3(BJ) against ωB97M-V": {"on_each_member's_sign": {"agree": 5, "disagree": 0}, "on_each_pair's_order": {"agree": 9, "disagree": 0, "too_close_to_tell": 1}, "mean_difference": 0.022, "mean_absolute_difference_as_percent_of_the_mean_size": 0.9, "mean_absolute_difference_in_changes_between_members_as_percent_of_their_mean_size": 40.4}, "r²SCAN-D4 against ωB97M-V": {"on_each_member's_sign": {"agree": 5, "disagree": 0}, "on_each_pair's_order": {"agree": 9, "disagree": 1}, "mean_difference": 0.218, "mean_absolute_difference_as_percent_of_the_mean_size": 2.0, "mean_absolute_difference_in_changes_between_members_as_percent_of_their_mean_size": 60.6}, "B2GP-PLYP-D3(BJ) against ωB97M-V": {"on_each_member's_sign": {"agree": 5, "disagree": 0}, "on_each_pair's_order": {"agree": 9, "disagree": 1}, "mean_difference": 0.278, "mean_absolute_difference_as_percent_of_the_mean_size": 2.5, "mean_absolute_difference_in_changes_between_members_as_percent_of_their_mean_size": 45.5}}}, {"quantity": "the threshold at 0 K of dissociative attachment, with the electron on what remains, in eV", "methods_and_checks": ["A threshold is the least energy that an electron has to bring for the parts at rest, with no barrier or resonance calculated, and a negative one means that the step gives out energy. Single points in PySCF, in a triple-zeta basis with diffuse functions (quadruple zeta for CCSD(T)), on ωB97X-D3(BJ) structures, with a shared spin–orbit shift and, unless the value is vertical, zero-point energy. A member may never have been made. Each ion has the lowest form that any start reached. Other isomers weren't searched for, and may lie lower. Thresholds of attachment aren't checked against measurements."], "members": [{"member": "e⁻ + Ir(acac)(cod) → Ir(cod)⁻ + acac (L = cod, 1,5-cyclooctadiene)", "ωB97M-V": 4.76, "PBE0-D3(BJ)": 4.63, "r²SCAN-D4": 4.6, "B2GP-PLYP-D3(BJ)": 4.9}, {"member": "e⁻ + Ir(acac)(chd) → Ir(chd)⁻ + acac (L = chd, 1,3-cyclohexadiene)", "ωB97M-V": 4.54, "PBE0-D3(BJ)": 4.46, "r²SCAN-D4": 4.43, "B2GP-PLYP-D3(BJ)": 4.75}, {"member": "e⁻ + Ir(acac)(C4H6) → Ir(C4H6)⁻ + acac (L = C4H6, butadiene)", "ωB97M-V": 4.13, "PBE0-D3(BJ)": 4.06, "r²SCAN-D4": 4.09, "B2GP-PLYP-D3(BJ)": 4.23}, {"member": "e⁻ + Ir(acac)(C2H4) → Ir(C2H4)⁻ + acac (L = C2H4, ethylene)", "note": "The triplet of Ir(C2H4)⁻ lies too close to its singlet to be sure of its spin. In ωB97M-V, Ir(C2H4)⁻ is a mixture of spins (⟨S²⟩ is 0.20, against 0.00 for a pure singlet), and no energy is corrected for that.", "ωB97M-V": 3.18, "PBE0-D3(BJ)": 3.05, "r²SCAN-D4": 3.06, "B2GP-PLYP-D3(BJ)": 3.34}, {"member": "e⁻ + Ir(acac)(CO) → Ir(CO)⁻ + acac (L = CO, carbonyl)", "ωB97M-V": 2.62, "PBE0-D3(BJ)": 2.39, "r²SCAN-D4": 2.45, "B2GP-PLYP-D3(BJ)": 2.22}], "agreement": {"margin": 0.05, "all methods": {"on_each_member's_sign": {"agree": 5, "disagree": 0}, "on_each_pair's_order": {"agree": 10, "disagree": 0}}, "PBE0-D3(BJ) against ωB97M-V": {"on_each_member's_sign": {"agree": 5, "disagree": 0}, "on_each_pair's_order": {"agree": 10, "disagree": 0}, "mean_difference": -0.128, "mean_absolute_difference_as_percent_of_the_mean_size": 3.3, "mean_absolute_difference_in_changes_between_members_as_percent_of_their_mean_size": 6.6}, "r²SCAN-D4 against ωB97M-V": {"on_each_member's_sign": {"agree": 5, "disagree": 0}, "on_each_pair's_order": {"agree": 10, "disagree": 0}, "mean_difference": -0.12, "mean_absolute_difference_as_percent_of_the_mean_size": 3.1, "mean_absolute_difference_in_changes_between_members_as_percent_of_their_mean_size": 5.5}, "B2GP-PLYP-D3(BJ) against ωB97M-V": {"on_each_member's_sign": {"agree": 5, "disagree": 0}, "on_each_pair's_order": {"agree": 10, "disagree": 0}, "mean_difference": 0.042, "mean_absolute_difference_as_percent_of_the_mean_size": 5.3, "mean_absolute_difference_in_changes_between_members_as_percent_of_their_mean_size": 22.7}}}]}